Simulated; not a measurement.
{"formula": "Ba3CaLa2Cu6O13", "space_group": "Cm", "property": "orbital make-up of the electronic states", "method": {"name": "r²SCAN+U (U = 3 eV on Cu), with Löwdin's projections of the states", "program": "our DFT code", "known_error": "In our tests on eleven compounds of Cr to Ni, VASP's U, which acts on other orbitals than our DFT code's, gave the d states 1 to 9 points more of the valence edge, in one made the lowest empty state another band's, and moved the d states' centre up by up to 0.4 eV and the anion's p down by up to 0.6 in the five where those were compared, while another choice of orbitals often changes a share by 10 to 60% of itself."}, "notes": ["Our DFT code projects the states on free atoms' orbitals, made orthogonal by Löwdin's method, and our own script averages over energy, so counts and shares are approximate.", "A shell's centre is the mean energy of the middle 80% of its filled states, over all its element's atoms, and its marks are the means around their 10% and 90% points. Its count includes its share of the bonds, so a formally empty shell has one too.", "What a shell has below the lowest energy that is counted, as in the 2s bands of N, O and F, is left out, so its count can be short.", "Energies are from the valence-band top, and states are counted down to −12 eV, or −17 for Ba 5p. A shell may have gaps between its marks, so its centre is a mean and needn't be a level. Weight in a distant band can pull a mark far out, and the centre too.", "The U lowers the filled states of the shell that it acts on and raises the empty ones, so these figures depend on its size.", "The shares of the highest filled and the lowest empty state are means over any states that are degenerate with them. Those within 0.3 eV can differ, since a flatter band nearby can outweigh that state.", "The rest of the states lies in shells that aren't named, such as most elements' outer s, or in no orbital, as between the atoms. Most metals' empty p shells aren't projected on, so their neighbours' counts and shares take in part of that weight.", "The empty d shells of Ba and Ca are projected on for the shares, and not for the counts.", "The d shells of Ba, Ca and La are wide enough to take in part of the neighbours' states, so their weight in the filled states can be too high.", "The f shell of La is empty in the free atom, so its count is mixed in from other states, and its weight in the filled states depends much on the projection.", "These states are calculated without spin–orbit coupling, which would split Ba 5p.", "The remaining notes are on the crystal's structure and ground state.", "In our tests on ten oxides and oxychlorides of divalent Cu, the gap in r²SCAN with a U missed measured ones by 0.4 eV on average, and was from 1.0 too narrow to 0.4 too wide.", "r²SCAN+U can choose the wrong magnetic order, or give one to a crystal that really has none."], "caution": "The crystal's structure or ground state is in some doubt; see the notes after the results.", "values": {"filled_shells": {"Ba 5p": {"electrons_per_atom": 5.9, "centre_eV": -11.31, "lower_mark_eV": -11.6, "upper_mark_eV": -10.3}, "La 5d": {"electrons_per_atom": 1.2, "centre_eV": -3.09, "lower_mark_eV": -5.5, "upper_mark_eV": -1.4}, "La 4f": {"electrons_per_atom": 0.2, "centre_eV": -1.97, "lower_mark_eV": -4.6, "upper_mark_eV": -0.8}, "Cu 3d": {"electrons_per_atom": 9.2, "centre_eV": -3.9, "lower_mark_eV": -5.5, "upper_mark_eV": -1.6}, "O 2p": {"electrons_per_atom": 5.1, "centre_eV": -2.44, "lower_mark_eV": -5.2, "upper_mark_eV": -0.8}}, "shares_within_0.3_eV_of_the_valence_band_top_percent": {"O 2p": 73, "Cu 3d": 21, "La 4f": 1, "the rest": 4}, "shares_within_0.3_eV_of_the_conduction_band_bottom_percent": {"Cu 3d": 50, "O 2p": 36, "Ba 5d": 3, "La 5d": 1, "La 4f": 1, "the rest": 9}, "shares_of_the_highest_filled_state_percent": {"O 2p": 75, "Cu 3d": 20, "the rest": 3}, "shares_of_the_lowest_empty_state_percent": {"Cu 3d": 46, "O 2p": 39, "Ba 5d": 4, "La 5d": 2, "La 4f": 1, "the rest": 9}}, "structure": {"cell": {"a": 7.741, "b": 7.833, "c": 11.838, "beta": 89.86}, "sites": [["Ba", "2a", 0, 0, 0], ["Ba", "2a", 0.0029, 0, 0.3878], ["Ba", "2a", 0.4966, 0, 0.0045], ["Ca", "2a", 0.5012, 0, 0.7034], ["La", "2a", 0.5065, 0, 0.4099], ["La", "2a", 0.9997, 0, 0.6956], ["Cu", "4b", 0.249, 0.2505, 0.5526], ["Cu", "4b", 0.2542, 0.2257, 0.2034], ["Cu", "4b", 0.2502, 0.2502, 0.8378], ["O", "2a", 0.2506, 0, 0.8267], ["O", "2a", 0.2541, 0, 0.5541], ["O", "2a", 0.3292, 0, 0.235], ["O", "2a", 0.7452, 0, 0.5659], ["O", "2a", 0.7507, 0, 0.8286], ["O", "4b", 0.219, 0.2906, 0.3511], ["O", "4b", 0.2503, 0.2569, 0.0521], ["O", "4b", 0.4983, 0.2445, 0.5585], ["O", "4b", 0.5004, 0.2506, 0.8257]], "relaxed_in": "r²SCAN+U (U = 3 eV on Cu)", "starting_structure": "a calculated one from the Materials Project"}, "ground_state": {"method": "r²SCAN+U", "program": "our DFT code", "energy_above_hull_meV_per_atom": 19, "magnetic_order": "antiferromagnetic"}, "notes_on_the_results": {"notes": ["The highest energy at which Ba 5p holds most of the states is −10.79 eV, and the next band begins 4.05 eV above that.", "The remaining notes are on the crystal's structure and ground state.", "The electrons with a U may settle in several states, and this is the lowest that a search found in this cell."]}, "run_times": {"this_property": ["Our DFT code, r²SCAN+U single point with density of states, 2 runs (25 atoms, 75 k-points, 500-point k-mesh for the density of states, spin-polarised): 9.3 to 9.5 min each on 16 vCPUs (AMD EPYC).", "Of these, the runs added for the analysis of the shells (methods run: r²SCAN+U) used 2.5 vCPU-hours.", "Of these, the runs added for the analysis of the band edges (methods run: r²SCAN+U) used 2.5 vCPU-hours.", "A calculation may also rest on runs that weren't added for it."]}}